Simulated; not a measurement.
{"formula": "BaPtH4", "space_group": "Immm", "property": "relaxed structure and formation energy", "method": {"name": "r²SCAN", "program": "dft", "known_error": "On compounds other than oxides and halides in our tests, it missed measured formation enthalpies by 0.06 eV per atom and volumes by 1.6% on average. Its competing phases and elements may have used any of our builds. Put on one zero, their energies agreed within 0.13 meV per atom in nine of ten, but about one magnetic run in fifty ended in another state."}, "notes": ["A learned potential took the relaxation's first steps, and DFT finished it. No distortion of lower symmetry was looked for, except any that an order of spins or orbitals brings, so the crystal may be unstable against one.", "The values with spin–orbit coupling rest on a further run, with no atom moved. All the others leave it out.", "The hull is built from a list of measured and predicted phases of these elements, in the same method. Most of those were relaxed by a learned potential and then loosely by DFT, which in a few left the potential's cell as it was.", "In our tests the cohesive energies of 22 transition metals missed by 0.4 eV per atom on average, and a compound carries its elements' errors in proportion.", "The formation energy leaves out zero-point energy, which matters with so much hydrogen.", "The formation energy is relative to bcc Ba, fcc Pt and H₂ molecules.", "The gap in r²SCAN is typically 20 to 30% too narrow, by our tests.", "With spin–orbit coupling a gap in r²SCAN is usually too narrow, so it needn't be nearer the real one than the gap without."], "structure": {"cell": {"a": 4.562, "b": 5.042, "c": 7.422}, "sites": [["Ba", "2a", 0, 0, 0], ["Pt", "2c", 0.5, 0.5, 0], ["H", "8l", 0, 0.2337, 0.3462]], "relaxed_in": "r²SCAN", "before_relaxation": {"source": "a calculated one from the Alexandria database", "space_group": "Immm", "cell": {"a": 4.565, "b": 5.025, "c": 7.408}, "sites": [["Ba", "2a", 0, 0, 0], ["Pt", "2c", 0.5, 0.5, 0], ["H", "8l", 0, 0.2366, 0.3441]]}}, "values": {"formation_energy_eV_per_atom": -0.651, "energy_above_hull_meV_per_atom": 0, "cohesive_energy_eV_per_atom": 3.49, "band_gap_eV": 2.45, "gap_is_direct": false, "least_direct_gap_eV": 2.58, "density_g_per_cm3": 6.54, "volume_Å3_per_atom": 14.23, "magnetic_order": "none", "formation_energy_with_spin_orbit_eV_per_atom": -0.645, "band_gap_with_spin_orbit_eV": 2.27, "least_direct_gap_with_spin_orbit_eV": 2.27, "dimensions_of_bonding": 3, "is_polar": false, "nearest_neighbours_Å": {"Pt–H": 1.64, "Ba–H": 2.83}, "neighbours": {"Ba": "12 H (4 at 2.83 and 8 at 2.88 Å)", "Pt": "4 H at 1.64 Å [PtH₄ square]", "H": "1 Pt at 1.64 Å and 3 Ba (1 at 2.83 and 2 at 2.88 Å)"}, "shortest_distances_of_other_pairs_Å": {"Ba–Pt": 3.4}, "lowest_mixture_of_other_formulas": [{"formula": "BaPtH6", "space_group": "R-3m", "share_of_atoms": 0.667, "formation_energy_eV_per_atom": -0.55, "structure_is_from": "OQMD"}, {"formula": "Ba2PtH6", "space_group": "Cmce", "share_of_atoms": 0.25, "formation_energy_eV_per_atom": -0.671, "structure_is_from": "the Materials Project"}, {"formula": "BaPt2", "space_group": "Fd-3m", "share_of_atoms": 0.083, "formation_energy_eV_per_atom": -0.863, "structure_is_from": "the Materials Project"}], "energy_above_that_mixture_meV_per_atom": -45}, "notes_on_the_results": {"notes": ["Through its 12 H, Ba shares faces with 2 Ba, and edges with 8 Ba and 6 Pt. Through its 4 H, Pt shares edges with 6 Ba.", "Another structure of this formula, one from Alexandria in space group C2/c, lies 5 meV per atom below the crystal, which counts as a tie, and has nearly the same volume.", "No moments survive from a start with parallel spins.", "The band gap is indirect, from Γ to a point near k = (0.55, 0, 0). The least direct gap lies at a point near k = (0.54, 0, 0). Here k is in the reciprocal axes of the conventional cell."]}, "run_times": {"relaxation_and_ground_state": ["The learned potential PET-MAD, first guess at the structure, which DFT may not use (6 atoms): 12 s on 4 vCPUs (AMD EPYC).", "r²SCAN single point, 3 runs (6 atoms): from 3 s (72 k-points) to 7 s (5×5×5 k-mesh, spin-polarised) on 4 vCPUs (AMD EPYC), summing to 15 s.", "r²SCAN relaxation (6 atoms, 5×5×5 k-mesh, 6 steps): 10 s on 4 vCPUs (AMD EPYC).", "r²SCAN single point with band energies, 2 runs (6 atoms, 5×5×5 k-mesh): 6 s (bands at 12 k-points) and 9 s (bands at 102 k-points) on 4 vCPUs (AMD EPYC).", "r²SCAN+SOC single point with band energies (6 atoms, 72 k-points, bands at 9 k-points): 8 s on 4 vCPUs (AMD EPYC).", "r²SCAN+SOC single point with band energies (6 atoms, 72 k-points, with a search for the band edges over many further k-points): 8 s on 16 vCPUs (AMD EPYC).", "Together these used 6.1 vCPU-minutes."]}}